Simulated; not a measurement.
{"formula": "Zn7P10", "space_group": "Fdd2", "property": "Pockels effect", "method": {"name": "r²SCAN perturbation theory for χ⁽²⁾, the Raman tensors, the Born charges and the vibrations at Γ, in a clamped cell at 0 K and at low optical frequency", "program": "The DFT code, with our own scripts for combining those by Veithen, Gonze and Ghosez's formula", "known_error": "In our tests on ten bulk crystals with gaps over 1.5 eV in r²SCAN, a main entry was typically 16% from the measured one and 0.6 to 1.3 times it, but three or four times off against films of AlN and GaN, and other entries were rougher."}, "notes": ["r is in Voigt's notation, with x, y and z along a, b and c. Symmetry gives the entries that aren't listed, and all change sign in the inverted crystal.", "Each largest value is over all polarisations of the light and directions of the field. The field's sense, which isn't given, is the one that makes r positive, and its parts' signs follow that.", "A field E changes the refractive index n by −n³rE/2.", "The remaining notes are on the crystal's structure and ground state.", "The gap in r²SCAN is typically 20 to 30% too narrow, by our tests."], "structure": {"cell": {"a": 21.507, "b": 26.074, "c": 4.36}, "sites": [["Zn", "8a", 0, 0, 0], ["Zn", "16b", 0.0002, 0.2019, 0.4709], ["Zn", "16b", 0.1117, 0.2896, 0.6666], ["Zn", "16b", 0.1204, 0.4226, 0.2698], ["P", "16b", 0.036, 0.1376, 0.821], ["P", "16b", 0.0416, 0.0611, 0.6375], ["P", "16b", 0.0439, 0.4402, 0.8615], ["P", "16b", 0.0497, 0.3696, 0.5967], ["P", "16b", 0.0798, 0.2482, 0.2149]], "relaxed_in": "r²SCAN", "starting_structure": "a calculated one from the Materials Cloud three-dimensional crystals database, as copied in the data set Massive Atomic Diversity"}, "values": {"largest_r_pm_per_V": 0.56, "largest_n3r_pm_per_V": 22.1, "largest_n3r_over_the_permittivity_along_the_field_pm_per_V": 1.24, "of_the_largest_r": {"light_polarised": "at θ = 63° from z and φ = 0° from x", "field": "at θ = 32° from z and φ = 180° from x", "electrons_part_pm_per_V": 0.07, "ions_part_pm_per_V": 0.49, "clamped_permittivity_along_the_field": 17.8, "vibrations_that_give_most": [{"frequency_cm-1": 108, "part_pm_per_V": 0.16, "kinetic_energy": "81% on Zn and 19% on P"}, {"frequency_cm-1": 278, "part_pm_per_V": 0.15, "kinetic_energy": "79% on P and 21% on Zn"}, {"frequency_cm-1": 52, "part_pm_per_V": 0.14, "kinetic_energy": "91% on Zn"}]}, "r_pm_per_V": {"r13": -0.55, "r51": 0.38, "r23": 0.21, "r33": -0.19, "r42": -0.06}, "electrons_parts_pm_per_V": {"r13": -0.12, "r51": -0.12, "r23": 0.11, "r33": -0.25, "r42": 0.11}, "ions_parts_pm_per_V": {"r13": -0.43, "r51": 0.49, "r23": 0.11, "r33": 0.05, "r42": -0.18}, "refractive_indices_for_light_polarised": {"along a": 3.382, "along b": 3.563, "along c": 3.459}}, "ground_state": {"method": "r²SCAN", "program": "dft", "energy_above_hull_meV_per_atom": 71, "magnetic_order": "none"}, "notes_on_the_results": {"notes": ["The electrons' response keeps r²SCAN's own gap, which is about 1.8 eV on its k-mesh, though a mesh can miss the band edges. The cell is clamped, as above its acoustic resonances, so the part that a piezoelectric strain adds is left out.", "The product n³r is largest for about the same light and field as r.", "The ratio of n³r to the clamped permittivity along the field is largest for about the same light and field as r."]}, "run_times": {"this_property": ["r²SCAN DFPT Raman tensors and χ⁽²⁾ with their ground state (34 atoms, 24 k-points, 81-point k-mesh for the density and further k-points of its own for the field's response): 17 min on 16 vCPUs (Intel Xeon).", "r²SCAN DFPT Γ-point phonons, permittivity and Born charges with their ground state (34 atoms, 36 k-points, 243-point k-mesh for the density and further k-points of its own for the field's response): 6.6 min on 16 vCPUs (AMD EPYC).", "Together these used 6.3 vCPU-hours."]}}